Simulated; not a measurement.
{"material": "amorphous Hf₀.₇Si₀.₃O₂ on InGaAs₂", "family": "amorphous insulators on silicon, germanium and other cubic channels", "design": {"channel": "InGaAs2", "host": "Hf", "guest": "Si", "share": 0.3, "nitrogen": 0}, "what": "one cell of amorphous Hf₀.₇Si₀.₃O₂", "formula": "Hf24O68Si10", "method": "Quenched from the melt with the learned potential PET-MAD, which also gave the vibrations, and relaxed with its cell in r²SCAN (our DFT code). The gap with vibrations is from one snapshot, so its difference from the gap at rest is noisy. A gap is at Γ. It passes over one filled level for every 20 anions, and up to as many empty ones that are spread over fewer than ten atoms. The optical permittivity is from r²SCAN in VASP.", "check_against_measurements": {"summary": "This method failed its check, against internal photoemission from one group on 12 channels and photoemission from seven groups on silicon. Between channels, a change in the insulator's conduction edge over the channel's valence edge was 0.68 eV off (root mean square), where 0.5 was allowed and predicting no change gives 0.70. A change of insulator was 0.69 eV off for electrons, against 0.64, and 0.87 for holes, against 0.92. Without silica, both were about twice as far off as predicting no change. Against internal photoemission, the conduction edges of insulators other than silica lay 0.5 eV too low on silicon, on average, and 0.5 eV too high on germanium. Barriers for holes were 0.7 eV too high on average, and Al₂O₃'s and HfO₂'s on silicon 0.9 to 2.3 eV too high. Nine of the alloy channels weren't compared, SiGe among them. The channel's gap, which the barrier for electrons subtracts, is unchecked, as are the density, the permittivity and the bonds.", "properties": {}}, "caveats": ["By our own rule, a cell is partly crystallised if its cations' strongest Bragg peak is over half a perfect crystal's. Glassy ones have 0.15 to 0.4 of it, and some lie between.", "The hybrid's gaps of these glasses can miss those of real films by about 2 eV either way. Silica's is 9.9 eV against a measured 8.9 (Afanas'ev and Stesmans, 2000)."], "quench_ps": 14.1, "partly_crystallised": false, "density_g_cm3": 6.469, "optical_permittivity_zz": 3.303, "gap_ev": {"r2scan": 4.989, "hse06": 6.072, "dielectric_dependent_pbe0": 7.329, "dielectric_dependent_pbe0_with_vibrations": 7.135}, "cations": {"Hf": {"anions_around": 5.875, "median_bond_angstrom": 2.081}, "Si": {"anions_around": 4.0, "median_bond_angstrom": 1.624}}, "largest_force_left_ev_angstrom": 0.035, "structure_from_learned_potential": {"lattice_angstrom": [[11.314, 0.0, 0.0], [0.0, 11.314, 0.0], [0.0, 0.0, 11.314]], "sites_fractional": [["Hf", 0.8775, 0.3926, 0.2653], ["O", 0.9014, 0.1257, 0.0391], ["Hf", 0.9685, 0.7157, 0.5842], ["O", 0.3971, 0.7454, 0.2525], ["Si", 0.1, 0.929, 0.6713], ["O", 0.7675, 0.2515, 0.8947], ["O", 0.3257, 0.8891, 0.063], ["Hf", 0.8451, 0.9795, 0.5011], ["O", 0.5254, 0.84, 0.8623], ["O", 0.4348, 0.3137, 0.1497], ["O", 0.5598, 0.9021, 0.2268], ["Hf", 0.3821, 0.9301, 0.2269], ["O", 0.0962, 0.0246, 0.076], ["O", 0.1105, 0.9814, 0.8021], ["O", 0.3405, 0.5587, 0.5386], ["Hf", 0.0321, 0.0898, 0.9181], ["Si", 0.4734, 0.1919, 0.0815], ["Hf", 0.5657, 0.7029, 0.2343], ["Hf", 0.3734, 0.7526, 0.9491], ["Hf", 0.3996, 0.4083, 0.6099], ["O", 0.8632, 0.7978, 0.4584], ["O", 0.388, 0.2801, 0.4998], ["O", 0.4312, 0.0522, 0.6618], ["O", 0.4776, 0.3369, 0.7504], ["O", 0.1378, 0.7887, 0.6648], ["O", 0.4398, 0.2093, 0.9436], ["O", 0.5252, 0.5205, 0.2174], ["O", 0.709, 0.4742, 0.3599], ["O", 0.8818, 0.0652, 0.8228], ["Hf", 0.9227, 0.7438, 0.2948], ["O", 0.1758, 0.7696, 0.9472], ["Si", 0.8593, 0.6538, 0.8776], ["Si", 0.6975, 0.9266, 0.2663], ["Hf", 0.4012, 0.2215, 0.3356], ["O", 0.5592, 0.5135, 0.5904], ["O", 0.2132, 0.877, 0.2696], ["O", 0.3272, 0.7868, 0.4698], ["Hf", 0.1889, 0.3885, 0.8966], ["Hf", 0.7666, 0.1551, 0.7373], ["O", 0.4014, 0.1031, 0.1699], ["Hf", 0.727, 0.477, 0.5386], ["O", 0.9291, 0.6681, 0.0025], ["O", 0.3538, 0.6221, 0.0546], ["Hf", 0.0277, 0.5475, 0.0926], ["O", 0.0165, 0.3389, 0.6427], ["O", 0.1882, 0.9942, 0.58], ["O", 0.2667, 0.5267, 0.2947], ["O", 0.8156, 0.5173, 0.8663], ["Si", 0.9007, 0.2941, 0.5712], ["Hf", 0.3515, 0.9556, 0.5393], ["O", 0.2497, 0.3002, 0.2963], ["O", 0.7759, 0.3302, 0.6443], ["O", 0.083, 0.5697, 0.6407], ["O", 0.9649, 0.9072, 0.6233], ["O", 0.6999, 0.9728, 0.3993], ["Si", 0.1772, 0.4159, 0.3373], ["O", 0.7124, 0.3822, 0.1645], ["O", 0.1585, 0.413, 0.4786], ["O", 0.6104, 0.1617, 0.0895], ["Hf", 0.1452, 0.6724, 0.8008], ["Hf", 0.7352, 0.0828, 0.9988], ["O", 0.7054, 0.9117, 0.9967], ["O", 0.5571, 0.306, 0.3362], ["O", 0.8325, 0.5991, 0.58], ["O", 0.0654, 0.7025, 0.4211], ["O", 0.7416, 0.787, 0.2489], ["O", 0.7729, 0.0185, 0.1859], ["O", 0.0552, 0.4393, 0.2703], ["Hf", 0.3474, 0.471, 0.1292], ["O", 0.2303, 0.4033, 0.7055], ["Hf", 0.1375, 0.8515, 0.1035], ["Hf", 0.759, 0.3985, 0.9795], ["O", 0.3593, 0.4175, 0.9373], ["Hf", 0.467, 0.6782, 0.5397], ["O", 0.9736, 0.8694, 0.1826], ["Hf", 0.2273, 0.7068, 0.3405], ["O", 0.9213, 0.2279, 0.2579], ["O", 0.1816, 0.4345, 0.0748], ["O", 0.0882, 0.529, 0.8955], ["Si", 0.6143, 0.4155, 0.2653], ["O", 0.1093, 0.2395, 0.8933], ["O", 0.635, 0.081, 0.8393], ["Si", 0.4746, 0.3417, 0.8908], ["O", 0.7071, 0.0129, 0.6362], ["O", 0.116, 0.6849, 0.1855], ["O", 0.3845, 0.0409, 0.3867], ["O", 0.7339, 0.7268, 0.8689], ["O", 0.8861, 0.1524, 0.579], ["O", 0.5838, 0.4063, 0.9528], ["O", 0.4885, 0.8366, 0.6172], ["Hf", 0.9487, 0.0631, 0.2054], ["O", 0.881, 0.3725, 0.4546], ["O", 0.9157, 0.4115, 0.077], ["Hf", 0.5609, 0.9636, 0.7252], ["O", 0.9528, 0.0156, 0.3746], ["O", 0.3215, 0.6699, 0.8019], ["O", 0.5726, 0.6847, 0.4077], ["Si", 0.6394, 0.7987, 0.9476], ["O", 0.5636, 0.7239, 0.0442], ["O", 0.9489, 0.7033, 0.7749], ["Si", 0.1197, 0.4355, 0.6138], ["O", 0.8971, 0.5853, 0.2311]]}, "structure_after_r2scan": {"lattice_angstrom": [[11.249, -0.144, 0.133], [-0.144, 11.396, -0.044], [0.133, -0.044, 11.322]], "sites_fractional": [["Hf", 0.8761, 0.3916, 0.2655], ["O", 0.9047, 0.1265, 0.041], ["Hf", 0.9695, 0.7162, 0.5839], ["O", 0.395, 0.7476, 0.2484], ["Si", 0.1027, 0.9295, 0.6719], ["O", 0.7739, 0.2494, 0.8963], ["O", 0.3302, 0.8867, 0.0622], ["Hf", 0.8475, 0.9772, 0.5028], ["O", 0.5288, 0.8362, 0.8617], ["O", 0.4374, 0.3135, 0.1474], ["O", 0.5614, 0.9026, 0.2285], ["Hf", 0.3846, 0.9327, 0.2255], ["O", 0.0987, 0.025, 0.074], ["O", 0.111, 0.9811, 0.8031], ["O", 0.3371, 0.5557, 0.5433], ["Hf", 0.0342, 0.0903, 0.9189], ["Si", 0.476, 0.1923, 0.08], ["Hf", 0.5628, 0.703, 0.2333], ["Hf", 0.3753, 0.7479, 0.9509], ["Hf", 0.3967, 0.4077, 0.6097], ["O", 0.8632, 0.7977, 0.4607], ["O", 0.3788, 0.2817, 0.4973], ["O", 0.4365, 0.0524, 0.6602], ["O", 0.4718, 0.3356, 0.7482], ["O", 0.1405, 0.7914, 0.6654], ["O", 0.4429, 0.2057, 0.9424], ["O", 0.5245, 0.5207, 0.2196], ["O", 0.7066, 0.4741, 0.3633], ["O", 0.8814, 0.0638, 0.8274], ["Hf", 0.9218, 0.7426, 0.2959], ["O", 0.1782, 0.7685, 0.9472], ["Si", 0.8604, 0.6523, 0.8788], ["Si", 0.6989, 0.9246, 0.2684], ["Hf", 0.396, 0.2227, 0.3345], ["O", 0.5571, 0.5143, 0.5894], ["O", 0.2138, 0.8798, 0.2685], ["O", 0.3271, 0.7857, 0.4686], ["Hf", 0.1872, 0.3916, 0.8962], ["Hf", 0.7698, 0.1522, 0.7404], ["O", 0.3992, 0.1031, 0.1666], ["Hf", 0.7252, 0.4733, 0.5415], ["O", 0.9284, 0.6688, 0.0034], ["O", 0.3562, 0.616, 0.0536], ["Hf", 0.0276, 0.5505, 0.0905], ["O", 0.0089, 0.3461, 0.6445], ["O", 0.1937, 0.9959, 0.581], ["O", 0.2644, 0.5314, 0.2943], ["O", 0.8177, 0.5155, 0.868], ["Si", 0.8965, 0.2948, 0.5716], ["Hf", 0.3564, 0.9553, 0.5382], ["O", 0.2497, 0.308, 0.2907], ["O", 0.7701, 0.3268, 0.646], ["O", 0.0851, 0.5734, 0.6388], ["O", 0.9682, 0.9073, 0.6226], ["O", 0.7031, 0.9691, 0.402], ["Si", 0.1747, 0.4195, 0.337], ["O", 0.7103, 0.3851, 0.1646], ["O", 0.154, 0.4123, 0.4779], ["O", 0.6129, 0.1618, 0.0891], ["Hf", 0.1476, 0.6739, 0.7987], ["Hf", 0.7387, 0.0806, 0.999], ["O", 0.7096, 0.9099, 0.994], ["O", 0.5525, 0.3075, 0.3359], ["O", 0.8334, 0.596, 0.5786], ["O", 0.0637, 0.7034, 0.4201], ["O", 0.741, 0.7864, 0.2498], ["O", 0.7745, 0.0169, 0.1865], ["O", 0.0528, 0.4413, 0.2722], ["Hf", 0.3459, 0.4664, 0.1292], ["O", 0.2256, 0.4063, 0.7052], ["Hf", 0.1392, 0.8547, 0.1029], ["Hf", 0.7607, 0.3957, 0.9803], ["O", 0.3587, 0.4102, 0.9391], ["Hf", 0.4623, 0.6782, 0.5428], ["O", 0.9749, 0.8712, 0.1876], ["Hf", 0.227, 0.7104, 0.3367], ["O", 0.9194, 0.2294, 0.2545], ["O", 0.1787, 0.4375, 0.0737], ["O", 0.089, 0.5316, 0.8953], ["Si", 0.6123, 0.4182, 0.267], ["O", 0.1086, 0.2416, 0.8917], ["O", 0.6352, 0.0792, 0.8423], ["Si", 0.4745, 0.3377, 0.8886], ["O", 0.7102, 0.0085, 0.6388], ["O", 0.1146, 0.6886, 0.1843], ["O", 0.3862, 0.0419, 0.3853], ["O", 0.7351, 0.722, 0.8689], ["O", 0.8876, 0.1535, 0.5809], ["O", 0.5861, 0.4024, 0.9474], ["O", 0.4858, 0.8373, 0.6183], ["Hf", 0.9503, 0.0647, 0.2058], ["O", 0.8755, 0.3689, 0.4544], ["O", 0.9167, 0.4123, 0.077], ["Hf", 0.5601, 0.963, 0.7263], ["O", 0.9545, 0.0225, 0.3757], ["O", 0.3248, 0.6683, 0.8005], ["O", 0.5642, 0.6863, 0.4059], ["Si", 0.6415, 0.797, 0.9457], ["O", 0.5636, 0.7239, 0.044], ["O", 0.951, 0.703, 0.7754], ["Si", 0.1175, 0.4392, 0.6138], ["O", 0.8964, 0.5845, 0.2325]]}, "run_times": ["r²SCAN and HSE06 on the channel's crystal in our DFT code (8 atoms): 279 s on 16 vCPUs (AMD EPYC).", "melt, quench and vibrations of the glass with PET-MAD, 6 runs (102 atoms): 1,969 to 2,621 s each on 4 vCPUs (AMD EPYC).", "r²SCAN relaxation of the glass in our DFT code, 6 runs (102 atoms): 174 to 953 s each on 16 vCPUs (AMD EPYC, Intel Xeon).", "levels of the glass in our DFT code, once with HSE06 and twice with dielectric-dependent PBE0, 6 runs (102 atoms): 341 to 704 s each on 16 vCPUs (AMD EPYC, Intel Xeon).", "melt and quench of the insulator on the channel with PET-MAD, 10 runs (241 atoms): 587 to 2,357 s each on 16 vCPUs (AMD EPYC, Intel Xeon).", "r²SCAN relaxation of the stack in our DFT code, 10 runs (241 atoms): 244 to 782 s each on 16 vCPUs (AMD EPYC, Intel Xeon)."]}